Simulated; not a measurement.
{"formula": "K2P2S6", "space_group": "Immm", "property": "spin–orbit splittings at the band edges", "method": {"name": "r²SCAN with spin–orbit coupling", "program": "dft", "known_error": "In our tests on 11 semiconductors with no atom heavier than tellurium, r²SCAN's split-off energies were typically 5% under the measured ones (in Carrier and Wei, arXiv:cond-mat/0403409), while its gaps are usually too narrow, and its spin splittings have had only one test against measurement (Sakano et al., arXiv:1205.3005)."}, "notes": ["The bands, and so the gap, were made self-consistent with spin–orbit coupling, with no atom moved.", "The crystal has an inversion, which with time reversal keeps every level twofold, so no band's spins are split.", "Coordinates of k are in the reciprocal axes of the conventional cell.", "The remaining notes are on the crystal's structure and ground state.", "The gap in r²SCAN+rVV10 is typically 20 to 30% too narrow, by our tests."], "structure": {"cell": {"a": 6.828, "b": 8.119, "c": 9.081}, "sites": [["K", "4g", 0, 0.2581, 0], ["P", "4i", 0, 0, 0.3383], ["S", "4h", 0, 0.1926, 0.5], ["S", "8m", 0.2478, 0, 0.2266]], "relaxed_in": "r²SCAN+rVV10", "starting_structure": "a calculated one from the Open Quantum Materials Database"}, "values": {"r²SCAN_gap_without_the_coupling_eV": 1.91, "r²SCAN_gap_with_the_coupling_eV": 1.91, "valence_top_at": "near k = (0, 0, 0.33)", "conduction_bottom_at": "zone-boundary point k = (0, 0.5, 0.5)", "valence_spin_splitting_meV": 0, "valence_spin_splitting_coefficient_α_eV_Å": 0, "conduction_spin_splitting_meV": 0, "conduction_spin_splitting_coefficient_α_eV_Å": 0}, "ground_state": {"method": "r²SCAN+rVV10", "program": "dft", "energy_above_hull_meV_per_atom": 0, "magnetic_order": "none"}, "notes_on_the_results": {"notes": ["Without the coupling, neither edge is a threefold level that lies clear of the other bands, so no split-off energy is given.", "The remaining notes are on the crystal's structure and ground state.", "The crystal's relaxation began in space group C2/m with 10 atoms in the primitive cell, and ended within 0.03 Å of the higher symmetry of space group Immm."]}, "run_times": {"this_property": ["r²SCAN single point, 2 runs (10 atoms): 6 s (45 k-points) and 16 s (144 k-points) on 4 vCPUs (Intel Xeon).", "r²SCAN single point with band energies, 2 runs (10 atoms, 45 k-points): 8 s (bands at 21 k-points) and 12 s (bands at 69 k-points) on 4 vCPUs (Intel Xeon).", "r²SCAN+SOC single point with band energies (10 atoms, 45 k-points, with a search for the band edges over many further k-points): 19 s on 16 vCPUs (Intel Xeon).", "Together these used 7.9 vCPU-minutes."]}}